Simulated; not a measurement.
{"formula": "NaAg2SbCl8", "space_group": "P-1", "property": "refractive index and optical absorption", "method": {"name": "r²SCAN+rVV10 by independent particles, moved to HSE06's gap, without excitons, local fields, phonons or spin–orbit coupling", "program": "dft", "known_error": "In our tests on 54 crystals with direct gaps over 1.2 eV, it missed the refractive index measured below the gap by 3% on average, while Abbe numbers were about a quarter too high, and absorption near the edge was often only half the measured."}, "notes": ["If p, d or f levels of Sb form a band edge, spin–orbit coupling mixes them, which can brighten a weak or forbidden transition, though not one that parity forbids, and can shrink the spread between polarisations.", "The onsets share the error of HSE06's gap. In our tests on 80 compounds of Cu or Ag, HSE06 missed the measured gap by 0.35 eV on average, and was usually too narrow.", "The remaining notes are on the crystal's structure and ground state.", "r²SCAN+rVV10 puts Cu's and Ag's filled d levels too high, so such a compound's gap is typically 1 to 2 eV too narrow, and can close."], "caution": "The crystal's structure or ground state is in some doubt; see the notes after the results.", "values": {"refractive_index_at_long_wavelengths": 2.15, "electronic_permittivity": 4.64, "refractive_index_at_589_nm": 2.3, "refractive_index_at_589_nm_by_polarisation": {"at 46° from a": 1.7, "at 19° from c": 2.34, "at 42° from b": 2.75}, "birefringence_at_long_wavelengths": 0.211, "birefringence_at_589_nm": 1.046, "abbe_number": null, "onset_of_direct_absorption_at_1_per_μm_eV": 1.56, "onset_above_band_gap_eV": 0.06, "onset_of_direct_absorption_at_10_per_μm_eV": 1.73, "direct_absorption_at_589_nm_per_μm": 4.0, "efficiency_of_an_ideal_solar_cell_0.5_μm_thick_by_direct_absorption_percent": 29.5}, "structure": {"cell": {"a": 6.24, "b": 5.956, "c": 8.112, "alpha": 84.84, "beta": 93.96, "gamma": 88.63}, "sites": [["Na", "1a", 0, 0, 0], ["Ag", "2i", 0.439, 0.5971, 0.7813], ["Sb", "1b", 0, 0, 0.5], ["Cl", "2i", 0.136, 0.2507, 0.2828], ["Cl", "2i", 0.1905, 0.1981, 0.708], ["Cl", "2i", 0.3125, 0.7491, 0.492], ["Cl", "2i", 0.3361, 0.7238, 0.0538]], "relaxed_in": "r²SCAN+rVV10", "starting_structure": "a calculated one from the Alexandria database"}, "ground_state": {"method": "r²SCAN+rVV10", "program": "dft", "energy_above_hull_meV_per_atom": 59, "magnetic_order": "none"}, "notes_on_the_results": {"notes": ["Every transition is moved up by 0.67 eV, which makes the least direct gap 1.53 eV, as in HSE06. The band gap in HSE06 is 1.49 eV, and without phonons nothing is absorbed between the two.", "The transition across r²SCAN+rVV10's least direct gap, at Γ, is weak: its Kane energy 2|p|²/m is 0.05 eV, as a mean over polarisations. No transition at that point up to 3.0 eV higher has a mean Kane energy of 1 eV.", "Some polarisation reaches 1 per μm at 1.53 eV, and at 1.65 eV all of them do, a spread of 0.12 eV. The first polarisation lies at 43° from c and the last at 39° from a, 83° apart.", "Up to 9 eV, the mean ε₂, smoothed by 0.1 eV, has 5 peaks, of which the lowest in energy and the most prominent are 3.8 at 1.8 eV, 4.6 at 2.4 eV, 0.86 at 3.6 eV and 5.2 at 7.1 eV.", "Light of 589 nm lies above the direct gap, so the index there is the real part of a complex one, which we haven't tested and which can change fast with the wavelength. The mean index doesn't rise from 656 nm to 486, where it is 2.10 and 1.80, so it has no Abbe number.", "Sunlight (AM1.5G) offers 29.2 mA/cm² above the band gap of 1.49 eV, of which a film 500 nm thick on a mirror, with no reflection at its front, absorbs 26.8. With only the radiative loss of a perfect absorber with that gap, a film's efficiency would be 29.5%.", "The remaining notes are on the crystal's structure and ground state.", "The crystal's relaxation moved far from the starting structure."]}, "run_times": {"this_property": ["HSE06 single point with band energies (12 atoms, 60 k-points, bands at 8 k-points): 52 s on 32 vCPUs (Intel Xeon).", "r²SCAN+rVV10 single point with independent-particle optics (12 atoms, 120 k-points, 60-point k-mesh for the optics, 114 bands, k·p interpolation between the k-points): 36 s on 16 vCPUs (Intel Xeon).", "r²SCAN+rVV10 single point with independent-particle optics (12 atoms, 120 k-points, 1 k-point for the optics, 19 empty bands): 30 s on 16 vCPUs (Intel Xeon).", "Together these used 45 vCPU-minutes."]}}